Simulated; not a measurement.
{"formula": "SrPd3O4", "space_group": "Pm-3n", "property": "optical response and colour of a metal", "method": {"name": "r²SCAN", "program": "dft", "known_error": "In our tests on 21 metals, its reflectance near 633 nm missed the measured one by 4 percentage points in the median, but by 19 to 28 in copper, TiN and AuAl₂, and in an earlier test by 38 in VN."}, "notes": ["The spectrum is that of independent particles, without local fields or spin–orbit coupling. The free electrons' damping isn't calculated, but taken as 0.1 eV. The transitions between bands are smeared by 0.1 eV, and their lifetimes, which would smooth peaks and dips, are left out.", "A reflectance is a flat surface's at normal incidence, and the colour is that of its mirror reflection in daylight. They and ε are means over polarisations. The film is free-standing and has that mean ε, and the sunlight is AM1.5G. The sphere is far smaller than the wavelength, and a value for a range is a mean over photon energy. The dip is the lowest clear local minimum from 390 to 750 nm, and its place is only rough."], "caution": "Some of these results are doubtful; see the notes after them.", "structure": {"cell": {"a": 5.844}, "sites": [["Sr", "2a", 0, 0, 0], ["Pd", "6c", 0.25, 0, 0.5], ["O", "8e", 0.25, 0.25, 0.25]], "relaxed_in": "r²SCAN", "starting_structure": "a measured one from the Crystallography Open Database"}, "values": {"unscreened_plasma_energy_of_free_electrons_eV": null, "lowest_plasmon_eV": null, "interband_onset_eV": null, "reflectance_percent": {"450 nm": 38, "550 nm": 31, "633 nm": 42, "650 nm": 46}, "permittivity_at_633_nm": {"ε1": -0.06, "ε2": 9.9}, "dip_in_reflectance": {"wavelength_nm": 560, "reflectance_percent": 31}, "interband_ε2": {"0.5 eV": 18, "0.75 eV": 7.8, "1 eV": 9.0, "1.25 eV": 17, "1.5 eV": 16, "2 eV": 9.1, "3 eV": 8.0, "5 eV": 5.3}, "plasmonic_quality_−ε1/ε2_at_633_nm": 0.01, "colour_CIELAB": {"L*": 64, "a*": 10, "b*": -4, "C*": 10}, "sunlight_absorbed_by_an_opaque_piece_percent": 60, "daylight_through_a_10_nm_film_percent": 48, "absorption_of_a_small_sphere_in_water_um2_per_um3": {"400 to 700 nm": 20, "700 to 1350 nm": 5.4}, "mean_interband_ε2_from_800_to_2500_nm": 12}, "ground_state": {"method": "r²SCAN", "program": "dft", "energy_above_hull_meV_per_atom": 0, "magnetic_order": "none"}, "notes_on_the_results": {"notes": ["In this method it is a semimetal, whose few free carriers depend on how the Fermi level is smeared. Their plasma energy comes out about 0.9 eV, which is too rough to count as a value, and the plasmon gets none either.", "Up to 8 eV, the mean ε₂ of the transitions between bands has local peaks of 17 at 1.6 eV, 9.9 at 2.8 eV and 5.4 at 5.2 eV. It is already over 1 at 0.3 eV, the lowest energy that is looked at, so no onset is given.", "Between 0.5 and 5 eV, a small sphere of it in water absorbs with its most prominent peak at 3.80 eV, where its cross-section for each volume is 43 μm² per μm³ and ε is 1.2 + 4.7i. The sphere's plasmon needs ε₁ near −3.5 and a small ε₂.", "The remaining notes are on the crystal's structure and ground state.", "The ground state's bands, in r²SCAN, touch or overlap only slightly, and that functional can close a real gap."]}, "run_times": {"this_property": ["r²SCAN single point with independent-particle optics (16 atoms, 500 k-points, 104 empty bands): 15 min on 4 vCPUs (AMD EPYC)."]}}